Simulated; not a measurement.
{"material": "amorphous Al₀.₅Mg₀.₅O₁.₀₇N₀.₁₂ on 4H-SiC", "family": "amorphous insulators on GaN and silicon carbide", "design": {"channel": "4H-SiC", "host": "Al", "guest": "Mg", "share": 0.5, "nitrogen": 0.1}, "what": "one periodic stack of amorphous Al₀.₅Mg₀.₅O₁.₀₇N₀.₁₂ and 4H-SiC(0001), with two interfaces", "formula": "Al28Mg28C120H24N8O70Si120", "method": "Quenched from the melt with the learned potential PET-MAD, and partly relaxed in r²SCAN with the channel's inner planes held. The barriers use this stack's line-up, HSE06 edges for the channel, and dielectric-dependent PBE0 edges for the vibrating glass. The channel is two mirrored halves, whose backs are capped with hydrogen and face each other across a gap.", "check_against_measurements": {"summary": "Barriers for holes were compared with 18 photoemission values from three groups, mostly of simple oxides on GaN. A change of insulator within one group's values was 0.63 eV off, against 1.03 eV for predicting no change, but among the metal oxides alone it was hardly better than predicting no change. Barriers for electrons failed the same check (1.6 eV off, no better than no change), and oxynitrides, the interface's own dipole and the other properties are unchecked.", "properties": {"barrier for holes": {"bar": "missed, with an error in a change of 0.63 eV, where 0.5 was allowed and predicting no change gives 1.03", "least_change_taken_as_resolved": "0.65 eV"}}, "failed": {"barrier for electrons": "an error in a change of 1.63 eV, against a bar of 0.50 and 1.60 for predicting no change"}}, "known_limit": "Against 12 measured cases on GaN and SiC, ten of this method's conduction edges were within about 0.8 eV, as often high as low. MgO's was about 3 eV too low, and that of an oxide of Al and Ti 1.5 eV too high. So a change in the barrier for electrons between insulators was no better than predicting none.", "caveats": ["By our own rule, a cell is partly crystallised if its cations' strongest Bragg peak is over half a perfect crystal's. Glassy ones have 0.15 to 0.4 of it, and some lie between.", "The hybrid's gaps of these glasses can miss those of real films by about 2 eV either way. Silica's is 9.9 eV against a measured 8.9 (Afanas'ev and Stesmans, 2000), and MgO's barriers on GaN are 2.3 eV for holes and 0.1 for electrons, against a measured 1.2 and 2.8 (Supardan and colleagues, 2019)."], "why_null": "On GaN, this method put the conduction edge about 3 eV too low for MgO, and 1.5 eV too high for an oxide of Al and Ti, so it gives no barrier for electrons for insulators like those.", "against_photoemission": "This very pair wasn't compared. In the check's Al₂O₃ on 4H-SiC, the insulator's conduction edge over the channel's valence edge is 0.82 eV below one group's measured value, and the barrier for holes is 0.71 eV above one group's measured value. In the check's Al₂Hf₂O₇ on 4H-SiC, the insulator's conduction edge over the channel's valence edge is 0.24 eV below one group's measured value, and the barrier for holes is 1.01 eV above one group's measured value. Nitrogen moves the valence edge, and this design may miss by another amount.", "quench_ps": 13.8, "partly_crystallised": false, "strongest_bragg_peak_of_the_cations": 0.274, "barriers_ev": {"electrons": null, "holes": 1.989}, "r2scan_gap_at_one_k_point_ev": 2.732, "largest_force_left_ev_angstrom": 0.056, "structure_from_learned_potential": {"lattice_angstrom": [[9.228, 5.328, 0.0], [-9.228, 5.328, 0.0], [0.0, 0.0, 45.113]], "sites_fractional": [["Si", 0.0029, 0.504, 0.6099], ["Si", 0.1723, 0.8365, 0.6073], ["Si", 0.004, 0.0063, 0.6084], ["Si", 0.1681, 0.337, 0.6073], ["Si", 0.3345, 0.6711, 0.6081], ["Si", 0.3363, 0.1678, 0.6072], ["Si", 0.4985, 0.4979, 0.6054], ["Si", 0.6713, 0.834, 0.607], ["Si", 0.5033, 0.003, 0.6073], ["Si", 0.6679, 0.332, 0.6075], ["Si", 0.834, 0.6662, 0.607], ["Si", 0.8396, 0.1699, 0.6083], ["C", 0.1686, 0.6691, 0.5936], ["C", 0.3364, 0.0024, 0.5931], ["C", 0.17, 0.17, 0.594], ["C", 0.3339, 0.5035, 0.5939], ["C", 0.503, 0.8352, 0.5945], ["C", 0.5016, 0.3328, 0.5932], ["C", 0.6674, 0.6656, 0.5928], ["C", 0.8368, 0.0024, 0.594], ["C", 0.671, 0.1671, 0.5939], ["C", 0.8347, 0.5002, 0.5943], ["C", 0.0025, 0.8364, 0.595], ["C", 0.0024, 0.3368, 0.5938], ["Si", 0.1668, 0.6667, 0.5519], ["Si", 0.3338, 0.0003, 0.5514], ["Si", 0.1669, 0.1671, 0.5518], ["Si", 0.3328, 0.5008, 0.5516], ["Si", 0.5002, 0.8336, 0.5519], ["Si", 0.5004, 0.333, 0.5513], ["Si", 0.6669, 0.6663, 0.5512], ["Si", 0.8341, 0.0007, 0.5518], ["Si", 0.6677, 0.1667, 0.5518], ["Si", 0.8337, 0.4998, 0.552], ["Si", 0.0004, 0.8339, 0.5521], ["Si", 0.0002, 0.3341, 0.552], ["C", 0.1667, 0.5, 0.5378], ["C", 0.3333, 0.8333, 0.5378], ["C", 0.1667, 1.0, 0.5378], ["C", 0.3333, 0.3333, 0.5378], ["C", 0.5, 0.6667, 0.5378], ["C", 0.5, 0.1667, 0.5378], ["C", 0.6667, 0.5, 0.5378], ["C", 0.8333, 0.8333, 0.5378], ["C", 0.6667, 1.0, 0.5378], ["C", 0.8333, 0.3333, 0.5378], ["C", 0.0, 0.6667, 0.5378], ["C", 0.0, 0.1667, 0.5378], ["Si", 0.1667, 0.5, 0.4958], ["Si", 0.3333, 0.8333, 0.4958], ["Si", 0.1667, 1.0, 0.4958], ["Si", 0.3333, 0.3333, 0.4958], ["Si", 0.5, 0.6667, 0.4958], ["Si", 0.5, 0.1667, 0.4958], ["Si", 0.6667, 0.5, 0.4958], ["Si", 0.8333, 0.8333, 0.4958], ["Si", 0.6667, 1.0, 0.4958], ["Si", 0.8333, 0.3333, 0.4958], ["Si", 0.0, 0.6667, 0.4958], ["Si", 0.0, 0.1667, 0.4958], ["C", 0.1667, 0.6667, 0.4819], ["C", 0.3333, 0.0, 0.4819], ["C", 0.1667, 0.1667, 0.4819], ["C", 0.3333, 0.5, 0.4819], ["C", 0.5, 0.8333, 0.4819], ["C", 0.5, 0.3333, 0.4819], ["C", 0.6667, 0.6667, 0.4819], ["C", 0.8333, 0.0, 0.4819], ["C", 0.6667, 0.1667, 0.4819], ["C", 0.8333, 0.5, 0.4819], ["C", 0.0, 0.8333, 0.4819], ["C", 0.0, 0.3333, 0.4819], ["Si", 0.1667, 0.6667, 0.44], ["Si", 0.3333, 0.0, 0.44], ["Si", 0.1667, 0.1667, 0.44], ["Si", 0.3333, 0.5, 0.44], ["Si", 0.5, 0.8333, 0.44], ["Si", 0.5, 0.3333, 0.44], ["Si", 0.6667, 0.6667, 0.44], ["Si", 0.8333, 0.0, 0.44], ["Si", 0.6667, 0.1667, 0.44], ["Si", 0.8333, 0.5, 0.44], ["Si", 0.0, 0.8333, 0.44], ["Si", 0.0, 0.3333, 0.44], ["C", 1.0, 0.5, 0.4262], ["C", 0.1667, 0.8333, 0.4262], ["C", 0.0, 0.0, 0.4262], ["C", 0.1667, 0.3333, 0.4262], ["C", 0.3333, 0.6667, 0.4262], ["C", 0.3333, 0.1667, 0.4262], ["C", 0.5, 0.5, 0.4262], ["C", 0.6667, 0.8333, 0.4262], ["C", 0.5, 1.0, 0.4262], ["C", 0.6667, 0.3333, 0.4262], ["C", 0.8333, 0.6667, 0.4262], ["C", 0.8333, 0.1667, 0.4262], ["Si", 1.0, 0.5, 0.3842], ["Si", 0.1667, 0.8333, 0.3842], ["Si", 0.0, 0.0, 0.3842], ["Si", 0.1667, 0.3333, 0.3842], ["Si", 0.3333, 0.6667, 0.3842], ["Si", 0.3333, 0.1667, 0.3842], ["Si", 0.5, 0.5, 0.3842], ["Si", 0.6667, 0.8333, 0.3842], ["Si", 0.5, 1.0, 0.3842], ["Si", 0.6667, 0.3333, 0.3842], ["Si", 0.8333, 0.6667, 0.3842], ["Si", 0.8333, 0.1667, 0.3842], ["C", 0.1667, 0.6667, 0.3702], ["C", 0.3333, 0.0, 0.3702], ["C", 0.1667, 0.1667, 0.3702], ["C", 0.3333, 0.5, 0.3702], ["C", 0.5, 0.8333, 0.3702], ["C", 0.5, 0.3333, 0.3702], ["C", 0.6667, 0.6667, 0.3702], ["C", 0.8333, 0.0, 0.3702], ["C", 0.6667, 0.1667, 0.3702], ["C", 0.8333, 0.5, 0.3702], ["C", 0.0, 0.8333, 0.3702], ["C", 0.0, 0.3333, 0.3702], ["H", 0.1667, 0.6667, 0.3465], ["H", 0.3333, 0.0, 0.3465], ["H", 0.1667, 0.1667, 0.3465], ["H", 0.3333, 0.5, 0.3465], ["H", 0.5, 0.8333, 0.3465], ["H", 0.5, 0.3333, 0.3465], ["H", 0.6667, 0.6667, 0.3465], ["H", 0.8333, 0.0, 0.3465], ["H", 0.6667, 0.1667, 0.3465], ["H", 0.8333, 0.5, 0.3465], ["H", 0.0, 0.8333, 0.3465], ["H", 0.0, 0.3333, 0.3465], ["Si", 0.999, 0.5023, 0.0001], ["Si", 0.1667, 0.8373, 0.9989], ["Si", 0.0013, 0.0035, 0.0005], ["Si", 0.1713, 0.3405, 0.0002], ["Si", 0.3307, 0.669, 0.0006], ["Si", 0.3341, 0.1696, 0.0003], ["Si", 0.5035, 0.5112, 0.9996], ["Si", 0.6685, 0.841, 0.0004], ["Si", 0.5015, 0.0018, 0.0001], ["Si", 0.6681, 0.3382, 0.9987], ["Si", 0.8322, 0.6694, 0.9966], ["Si", 0.8395, 0.17, 0.002], ["C", 0.1649, 0.6701, 0.0138], ["C", 0.3343, 0.0031, 0.0138], ["C", 0.1685, 0.1712, 0.0138], ["C", 0.3351, 0.5052, 0.0144], ["C", 0.4991, 0.835, 0.0138], ["C", 0.5012, 0.3386, 0.0123], ["C", 0.6703, 0.6738, 0.0135], ["C", 0.8356, 0.003, 0.015], ["C", 0.6691, 0.1706, 0.013], ["C", 0.833, 0.5034, 0.013], ["C", 0.9995, 0.8349, 0.0128], ["C", 0.0037, 0.3387, 0.0141], ["Si", 0.1661, 0.6674, 0.0558], ["Si", 0.3331, 0.0002, 0.0558], ["Si", 0.167, 0.1674, 0.0558], ["Si", 0.3338, 0.501, 0.056], ["Si", 0.4997, 0.8333, 0.0559], ["Si", 0.5004, 0.3344, 0.0553], ["Si", 0.6678, 0.668, 0.0554], ["Si", 0.8337, 0.9999, 0.0564], ["Si", 0.6669, 0.1676, 0.0556], ["Si", 0.8332, 0.5009, 0.0553], ["Si", 0.9995, 0.8329, 0.0551], ["Si", 0.0008, 0.3346, 0.0561], ["C", 0.1667, 0.5, 0.0696], ["C", 0.3333, 0.8333, 0.0696], ["C", 0.1667, 1.0, 0.0696], ["C", 0.3333, 0.3333, 0.0696], ["C", 0.5, 0.6667, 0.0696], ["C", 0.5, 0.1667, 0.0696], ["C", 0.6667, 0.5, 0.0696], ["C", 0.8333, 0.8333, 0.0696], ["C", 0.6667, 1.0, 0.0696], ["C", 0.8333, 0.3333, 0.0696], ["C", 0.0, 0.6667, 0.0696], ["C", 0.0, 0.1667, 0.0696], ["Si", 0.1667, 0.5, 0.1116], ["Si", 0.3333, 0.8333, 0.1116], ["Si", 0.1667, 1.0, 0.1116], ["Si", 0.3333, 0.3333, 0.1116], ["Si", 0.5, 0.6667, 0.1116], ["Si", 0.5, 0.1667, 0.1116], ["Si", 0.6667, 0.5, 0.1116], ["Si", 0.8333, 0.8333, 0.1116], ["Si", 0.6667, 1.0, 0.1116], ["Si", 0.8333, 0.3333, 0.1116], ["Si", 0.0, 0.6667, 0.1116], ["Si", 0.0, 0.1667, 0.1116], ["C", 0.1667, 0.6667, 0.1256], ["C", 0.3333, 0.0, 0.1256], ["C", 0.1667, 0.1667, 0.1256], ["C", 0.3333, 0.5, 0.1256], ["C", 0.5, 0.8333, 0.1256], ["C", 0.5, 0.3333, 0.1256], ["C", 0.6667, 0.6667, 0.1256], ["C", 0.8333, 0.0, 0.1256], ["C", 0.6667, 0.1667, 0.1256], ["C", 0.8333, 0.5, 0.1256], ["C", 0.0, 0.8333, 0.1256], ["C", 0.0, 0.3333, 0.1256], ["Si", 0.1667, 0.6667, 0.1674], ["Si", 0.3333, 0.0, 0.1674], ["Si", 0.1667, 0.1667, 0.1674], ["Si", 0.3333, 0.5, 0.1674], ["Si", 0.5, 0.8333, 0.1674], ["Si", 0.5, 0.3333, 0.1674], ["Si", 0.6667, 0.6667, 0.1674], ["Si", 0.8333, 0.0, 0.1674], ["Si", 0.6667, 0.1667, 0.1674], ["Si", 0.8333, 0.5, 0.1674], ["Si", 0.0, 0.8333, 0.1674], ["Si", 0.0, 0.3333, 0.1674], ["C", 1.0, 0.5, 0.1813], ["C", 0.1667, 0.8333, 0.1813], ["C", 0.0, 0.0, 0.1813], ["C", 0.1667, 0.3333, 0.1813], ["C", 0.3333, 0.6667, 0.1813], ["C", 0.3333, 0.1667, 0.1813], ["C", 0.5, 0.5, 0.1813], ["C", 0.6667, 0.8333, 0.1813], ["C", 0.5, 1.0, 0.1813], ["C", 0.6667, 0.3333, 0.1813], ["C", 0.8333, 0.6667, 0.1813], ["C", 0.8333, 0.1667, 0.1813], ["Si", 1.0, 0.5, 0.2232], ["Si", 0.1667, 0.8333, 0.2232], ["Si", 0.0, 0.0, 0.2232], ["Si", 0.1667, 0.3333, 0.2232], ["Si", 0.3333, 0.6667, 0.2232], ["Si", 0.3333, 0.1667, 0.2232], ["Si", 0.5, 0.5, 0.2232], ["Si", 0.6667, 0.8333, 0.2232], ["Si", 0.5, 1.0, 0.2232], ["Si", 0.6667, 0.3333, 0.2232], ["Si", 0.8333, 0.6667, 0.2232], ["Si", 0.8333, 0.1667, 0.2232], ["C", 0.1667, 0.6667, 0.2372], ["C", 0.3333, 0.0, 0.2372], ["C", 0.1667, 0.1667, 0.2372], ["C", 0.3333, 0.5, 0.2372], ["C", 0.5, 0.8333, 0.2372], ["C", 0.5, 0.3333, 0.2372], ["C", 0.6667, 0.6667, 0.2372], ["C", 0.8333, 0.0, 0.2372], ["C", 0.6667, 0.1667, 0.2372], ["C", 0.8333, 0.5, 0.2372], ["C", 0.0, 0.8333, 0.2372], ["C", 0.0, 0.3333, 0.2372], ["H", 0.1667, 0.6667, 0.2609], ["H", 0.3333, 0.0, 0.2609], ["H", 0.1667, 0.1667, 0.2609], ["H", 0.3333, 0.5, 0.2609], ["H", 0.5, 0.8333, 0.2609], ["H", 0.5, 0.3333, 0.2609], ["H", 0.6667, 0.6667, 0.2609], ["H", 0.8333, 0.0, 0.2609], ["H", 0.6667, 0.1667, 0.2609], ["H", 0.8333, 0.5, 0.2609], ["H", 0.0, 0.8333, 0.2609], ["H", 0.0, 0.3333, 0.2609], ["Mg", 0.5241, 0.9357, 0.9087], ["O", 0.0129, 0.0265, 0.6452], ["Mg", 0.1653, 0.1784, 0.9452], ["O", 0.6734, 0.8658, 0.9641], ["Mg", 0.8504, 0.8749, 0.6748], ["Al", 0.4878, 0.4622, 0.8849], ["Al", 0.2969, 0.6176, 0.8891], ["O", 0.5, 0.8783, 0.6982], ["O", 0.0176, 0.659, 0.7464], ["Al", 0.4941, 0.4759, 0.7566], ["O", 0.0337, 0.3508, 0.6907], ["N", 0.5421, 0.6603, 0.7544], ["O", 0.6266, 0.4247, 0.747], ["O", 0.4828, 0.2981, 0.6915], ["O", 0.1681, 0.8133, 0.8015], ["Mg", 0.9918, 0.8461, 0.9402], ["O", 0.2917, 0.113, 0.796], ["Al", 0.8895, 0.7362, 0.8373], ["Mg", 0.0137, 0.6926, 0.6675], ["Al", 0.1623, 0.4665, 0.7807], ["O", 0.4063, 0.0448, 0.911], ["O", 0.1537, 0.019, 0.7395], ["O", 0.349, 0.9967, 0.6875], ["O", 0.1523, 0.1729, 0.9032], ["O", 0.8279, 0.9039, 0.9186], ["N", 0.315, 0.5659, 0.8045], ["O", 0.5024, 0.4338, 0.7988], ["O", 0.0048, 0.0116, 0.964], ["Mg", 0.3505, 0.3506, 0.6719], ["Al", 0.7305, 0.5012, 0.9365], ["N", 0.0288, 0.4685, 0.806], ["O", 0.4982, 0.4967, 0.6422], ["O", 0.6815, 0.8166, 0.6428], ["O", 0.2879, 0.9819, 0.8518], ["Mg", 0.0037, 0.6375, 0.7898], ["O", 0.6784, 0.3468, 0.9617], ["O", 0.0393, 0.216, 0.7449], ["O", 0.9743, 0.6464, 0.854], ["O", 0.4818, 0.9443, 0.798], ["Mg", 0.6106, 0.1178, 0.7756], ["Al", 0.8776, 0.0919, 0.7642], ["N", 0.456, 0.1158, 0.7461], ["N", 0.823, 0.6666, 0.9585], ["O", 0.8198, 0.2732, 0.8546], ["N", 0.0071, 0.5113, 0.6474], ["Mg", 0.9293, 0.4672, 0.8756], ["O", 0.1592, 0.194, 0.6937], ["O", 0.4931, 0.9998, 0.9639], ["O", 0.9228, 0.0843, 0.8678], ["O", 0.465, 0.2912, 0.8734], ["Mg", 0.4684, 0.7673, 0.7801], ["O", 0.8579, 0.1766, 0.645], ["Mg", 0.8366, 0.3304, 0.6673], ["O", 0.1706, 0.5024, 0.7432], ["Al", 0.5733, 0.2787, 0.7218], ["O", 0.1859, 0.348, 0.9638], ["O", 0.3188, 0.4538, 0.8993], ["N", 0.1749, 0.8388, 0.9596], ["O", 0.6628, 0.2088, 0.6964], ["O", 0.8958, 0.1538, 0.8015], ["Al", 0.167, 0.3044, 0.8776], ["O", 0.7178, 0.0663, 0.749], ["Mg", 0.4296, 0.9137, 0.8393], ["Mg", 0.5039, 0.6876, 0.7112], ["O", 0.6587, 0.3112, 0.6437], ["Mg", 0.3452, 0.5156, 0.9428], ["Al", 0.5045, 0.1744, 0.6666], ["Al", 0.1844, 0.9614, 0.82], ["O", 0.5084, 0.5358, 0.9639], ["Al", 0.0137, 0.191, 0.6681], ["O", 0.3076, 0.6566, 0.9639], ["O", 0.188, 0.682, 0.6913], ["O", 0.328, 0.6799, 0.6452], ["Al", 0.0311, 0.0693, 0.7224], ["Mg", 0.2737, 0.0923, 0.8864], ["O", 0.675, 0.6989, 0.6928], ["Mg", 0.1485, 0.7849, 0.8767], ["Mg", 0.9926, 0.8176, 0.7351], ["O", 0.7937, 0.4188, 0.9096], ["O", 0.3248, 0.1528, 0.963], ["O", 0.1643, 0.6476, 0.9091], ["Mg", 0.3226, 0.9335, 0.7759], ["O", 0.4987, 0.564, 0.8538], ["O", 0.3124, 0.4994, 0.694], ["O", 0.8265, 0.652, 0.801], ["Al", 0.4846, 0.5774, 0.8151], ["Al", 0.1731, 0.3615, 0.7192], ["O", 0.8023, 0.7824, 0.8646], ["O", 0.6013, 0.9588, 0.8637], ["Mg", 0.0101, 0.1074, 0.8287], ["Al", 0.1569, 0.6638, 0.9477], ["Al", 0.1658, 0.658, 0.7303], ["O", 0.8898, 0.9323, 0.7538], ["O", 0.7154, 0.2903, 0.7984], ["Al", 0.3522, 0.8444, 0.6668], ["O", 0.8556, 0.1697, 0.9657], ["Al", 0.773, 0.1101, 0.8744], ["Al", 0.6505, 0.6432, 0.6572], ["O", 0.6175, 0.5342, 0.9125], ["O", 0.2046, 0.2484, 0.8435], ["Mg", 0.5984, 0.2362, 0.8978], ["O", 0.0704, 0.8974, 0.8977], ["Mg", 0.7355, 0.7657, 0.7771], ["N", 0.7295, 0.1184, 0.9135], ["O", 0.0112, 0.926, 0.8279], ["Al", 0.8636, 0.297, 0.8156], ["O", 0.4927, 0.0044, 0.6439], ["O", 0.1846, 0.8443, 0.644], ["O", 0.0067, 0.8515, 0.6925], ["Al", 0.1855, 0.557, 0.833], ["Al", 0.1697, 0.5175, 0.6691], ["Mg", 0.1798, 0.013, 0.6715], ["O", 0.2911, 0.7154, 0.8561], ["Al", 0.9303, 0.9348, 0.886], ["Al", 0.3059, 0.1594, 0.7562], ["O", 0.344, 0.1692, 0.644], ["Al", 0.4166, 0.9612, 0.7203], ["Mg", 0.6246, 0.7841, 0.8567], ["O", 0.1247, 0.4474, 0.8672], ["Mg", 0.6594, 0.7107, 0.9368], ["Mg", 0.6907, 0.4482, 0.7887], ["Mg", 0.387, 0.2712, 0.8285], ["O", 0.619, 0.7635, 0.812], ["Mg", 0.8302, 0.3068, 0.941], ["Al", 0.3466, 0.0073, 0.9483], ["O", 0.8877, 0.0491, 0.6959], ["O", 0.8226, 0.6657, 0.6441], ["O", 0.0035, 0.503, 0.9628], ["O", 0.4663, 0.7286, 0.9078], ["O", 0.3238, 0.8092, 0.7449], ["O", 0.3219, 0.3301, 0.7466], ["Al", 0.7891, 0.0202, 0.9405], ["O", 0.1702, 0.3407, 0.6442], ["Mg", 0.7066, 0.0481, 0.7056]]}, "structure_after_r2scan": {"lattice_angstrom": [[9.228, 5.328, 0.0], [-9.228, 5.328, 0.0], [0.0, 0.0, 45.113]], "sites_fractional": [["Si", 0.0002, 0.4999, 0.6099], ["Si", 0.1701, 0.8329, 0.6073], ["Si", 0.0018, 0.0027, 0.6082], ["Si", 0.1658, 0.3333, 0.6072], ["Si", 0.3324, 0.6673, 0.608], ["Si", 0.3341, 0.1643, 0.6072], ["Si", 0.4964, 0.4942, 0.6055], ["Si", 0.6689, 0.8307, 0.607], ["Si", 0.5011, 0.9997, 0.6073], ["Si", 0.6655, 0.3286, 0.6078], ["Si", 0.8321, 0.6632, 0.6071], ["Si", 0.8373, 0.1661, 0.6082], ["C", 0.1668, 0.6658, 0.5936], ["C", 0.3345, 0.9993, 0.5931], ["C", 0.1682, 0.167, 0.5939], ["C", 0.3322, 0.5002, 0.5939], ["C", 0.5012, 0.8323, 0.5945], ["C", 0.4997, 0.3299, 0.5932], ["C", 0.6654, 0.6626, 0.5928], ["C", 0.8345, 0.999, 0.5939], ["C", 0.669, 0.1643, 0.5939], ["C", 0.8324, 0.4973, 0.5944], ["C", 0.0008, 0.8334, 0.595], ["C", 0.0005, 0.3334, 0.5937], ["Si", 0.1664, 0.6661, 0.552], ["Si", 0.3335, 0.9998, 0.5515], ["Si", 0.1667, 0.1666, 0.5518], ["Si", 0.3325, 0.5002, 0.5517], ["Si", 0.4999, 0.8331, 0.552], ["Si", 0.5001, 0.3325, 0.5515], ["Si", 0.6665, 0.6657, 0.5513], ["Si", 0.8337, 0.0001, 0.5519], ["Si", 0.6674, 0.1662, 0.5519], ["Si", 0.8332, 0.4992, 0.5522], ["Si", 0.0001, 0.8334, 0.5521], ["Si", 0.9999, 0.3336, 0.552], ["C", 0.1667, 0.5, 0.5378], ["C", 0.3333, 0.8333, 0.5378], ["C", 0.1667, 1.0, 0.5378], ["C", 0.3333, 0.3333, 0.5378], ["C", 0.5, 0.6667, 0.5378], ["C", 0.5, 0.1667, 0.5378], ["C", 0.6667, 0.5, 0.5378], ["C", 0.8333, 0.8333, 0.5378], ["C", 0.6667, 1.0, 0.5378], ["C", 0.8333, 0.3333, 0.5378], ["C", 0.0, 0.6667, 0.5378], ["C", 0.0, 0.1667, 0.5378], ["Si", 0.1667, 0.5, 0.4958], ["Si", 0.3333, 0.8333, 0.4958], ["Si", 0.1667, 1.0, 0.4958], ["Si", 0.3333, 0.3333, 0.4958], ["Si", 0.5, 0.6667, 0.4958], ["Si", 0.5, 0.1667, 0.4958], ["Si", 0.6667, 0.5, 0.4958], ["Si", 0.8333, 0.8333, 0.4958], ["Si", 0.6667, 1.0, 0.4958], ["Si", 0.8333, 0.3333, 0.4958], ["Si", 0.0, 0.6667, 0.4958], ["Si", 0.0, 0.1667, 0.4958], ["C", 0.1667, 0.6667, 0.4819], ["C", 0.3333, 0.0, 0.4819], ["C", 0.1667, 0.1667, 0.4819], ["C", 0.3333, 0.5, 0.4819], ["C", 0.5, 0.8333, 0.4819], ["C", 0.5, 0.3333, 0.4819], ["C", 0.6667, 0.6667, 0.4819], ["C", 0.8333, 0.0, 0.4819], ["C", 0.6667, 0.1667, 0.4819], ["C", 0.8333, 0.5, 0.4819], ["C", 0.0, 0.8333, 0.4819], ["C", 0.0, 0.3333, 0.4819], ["Si", 0.1667, 0.6667, 0.44], ["Si", 0.3333, 0.0, 0.44], ["Si", 0.1667, 0.1667, 0.44], ["Si", 0.3333, 0.5, 0.44], ["Si", 0.5, 0.8333, 0.44], ["Si", 0.5, 0.3333, 0.44], ["Si", 0.6667, 0.6667, 0.44], ["Si", 0.8333, 0.0, 0.44], ["Si", 0.6667, 0.1667, 0.44], ["Si", 0.8333, 0.5, 0.44], ["Si", 0.0, 0.8333, 0.44], ["Si", 0.0, 0.3333, 0.44], ["C", 1.0, 0.5, 0.4262], ["C", 0.1667, 0.8333, 0.4262], ["C", 0.0, 0.0, 0.4262], ["C", 0.1667, 0.3333, 0.4262], ["C", 0.3333, 0.6667, 0.4262], ["C", 0.3333, 0.1667, 0.4262], ["C", 0.5, 0.5, 0.4262], ["C", 0.6667, 0.8333, 0.4262], ["C", 0.5, 1.0, 0.4262], ["C", 0.6667, 0.3333, 0.4262], ["C", 0.8333, 0.6667, 0.4262], ["C", 0.8333, 0.1667, 0.4262], ["Si", 1.0, 0.5, 0.3842], ["Si", 0.1667, 0.8333, 0.3842], ["Si", 0.0, 0.0, 0.3842], ["Si", 0.1667, 0.3333, 0.3842], ["Si", 0.3333, 0.6667, 0.3842], ["Si", 0.3333, 0.1667, 0.3842], ["Si", 0.5, 0.5, 0.3842], ["Si", 0.6667, 0.8333, 0.3842], ["Si", 0.5, 1.0, 0.3842], ["Si", 0.6667, 0.3333, 0.3842], ["Si", 0.8333, 0.6667, 0.3842], ["Si", 0.8333, 0.1667, 0.3842], ["C", 0.1667, 0.6667, 0.3702], ["C", 0.3333, 0.0, 0.3702], ["C", 0.1667, 0.1667, 0.3702], ["C", 0.3333, 0.5, 0.3702], ["C", 0.5, 0.8333, 0.3702], ["C", 0.5, 0.3333, 0.3702], ["C", 0.6667, 0.6667, 0.3702], ["C", 0.8333, 0.0, 0.3702], ["C", 0.6667, 0.1667, 0.3702], ["C", 0.8333, 0.5, 0.3702], ["C", 0.0, 0.8333, 0.3702], ["C", 0.0, 0.3333, 0.3702], ["H", 0.1667, 0.6667, 0.3465], ["H", 0.3333, 0.0, 0.3465], ["H", 0.1667, 0.1667, 0.3465], ["H", 0.3333, 0.5, 0.3465], ["H", 0.5, 0.8333, 0.3465], ["H", 0.5, 0.3333, 0.3465], ["H", 0.6667, 0.6667, 0.3465], ["H", 0.8333, 0.0, 0.3465], ["H", 0.6667, 0.1667, 0.3465], ["H", 0.8333, 0.5, 0.3465], ["H", 0.0, 0.8333, 0.3465], ["H", 0.0, 0.3333, 0.3465], ["Si", 0.9966, 0.4983, 0.0003], ["Si", 0.1646, 0.834, 0.9989], ["Si", 0.9982, 0.0007, 0.0003], ["Si", 0.1698, 0.3383, 0.9999], ["Si", 0.3284, 0.6661, 0.0009], ["Si", 0.3325, 0.1666, 0.0001], ["Si", 0.5009, 0.5083, 0.9997], ["Si", 0.6661, 0.8375, 0.0006], ["Si", 0.5, 0.9992, 0.0002], ["Si", 0.6664, 0.3347, 0.999], ["Si", 0.8293, 0.6645, 0.9966], ["Si", 0.8374, 0.1663, 0.0019], ["C", 0.1627, 0.6672, 0.014], ["C", 0.3328, 0.0006, 0.0138], ["C", 0.1667, 0.1684, 0.0135], ["C", 0.3332, 0.5027, 0.0146], ["C", 0.4974, 0.8325, 0.0139], ["C", 0.4994, 0.3359, 0.0123], ["C", 0.6685, 0.6707, 0.0136], ["C", 0.8335, 1.0, 0.0151], ["C", 0.6676, 0.1677, 0.0132], ["C", 0.8313, 0.5001, 0.0133], ["C", 0.9975, 0.8325, 0.0125], ["C", 0.0018, 0.3355, 0.0141], ["Si", 0.1655, 0.6668, 0.0558], ["Si", 0.3328, 0.9997, 0.0557], ["Si", 0.1668, 0.167, 0.0556], ["Si", 0.3334, 0.5005, 0.056], ["Si", 0.4993, 0.8327, 0.0558], ["Si", 0.5, 0.3339, 0.0552], ["Si", 0.6675, 0.6676, 0.0554], ["Si", 0.8334, 0.9994, 0.0563], ["Si", 0.6667, 0.1671, 0.0555], ["Si", 0.8329, 0.5004, 0.0553], ["Si", 0.999, 0.8324, 0.055], ["Si", 0.0006, 0.334, 0.0559], ["C", 0.1667, 0.5, 0.0696], ["C", 0.3333, 0.8333, 0.0696], ["C", 0.1667, 1.0, 0.0696], ["C", 0.3333, 0.3333, 0.0696], ["C", 0.5, 0.6667, 0.0696], ["C", 0.5, 0.1667, 0.0696], ["C", 0.6667, 0.5, 0.0696], ["C", 0.8333, 0.8333, 0.0696], ["C", 0.6667, 1.0, 0.0696], ["C", 0.8333, 0.3333, 0.0696], ["C", 0.0, 0.6667, 0.0696], ["C", 0.0, 0.1667, 0.0696], ["Si", 0.1667, 0.5, 0.1116], ["Si", 0.3333, 0.8333, 0.1116], ["Si", 0.1667, 1.0, 0.1116], ["Si", 0.3333, 0.3333, 0.1116], ["Si", 0.5, 0.6667, 0.1116], ["Si", 0.5, 0.1667, 0.1116], ["Si", 0.6667, 0.5, 0.1116], ["Si", 0.8333, 0.8333, 0.1116], ["Si", 0.6667, 1.0, 0.1116], ["Si", 0.8333, 0.3333, 0.1116], ["Si", 0.0, 0.6667, 0.1116], ["Si", 0.0, 0.1667, 0.1116], ["C", 0.1667, 0.6667, 0.1256], ["C", 0.3333, 0.0, 0.1256], ["C", 0.1667, 0.1667, 0.1256], ["C", 0.3333, 0.5, 0.1256], ["C", 0.5, 0.8333, 0.1256], ["C", 0.5, 0.3333, 0.1256], ["C", 0.6667, 0.6667, 0.1256], ["C", 0.8333, 0.0, 0.1256], ["C", 0.6667, 0.1667, 0.1256], ["C", 0.8333, 0.5, 0.1256], ["C", 0.0, 0.8333, 0.1256], ["C", 0.0, 0.3333, 0.1256], ["Si", 0.1667, 0.6667, 0.1674], ["Si", 0.3333, 0.0, 0.1674], ["Si", 0.1667, 0.1667, 0.1674], ["Si", 0.3333, 0.5, 0.1674], ["Si", 0.5, 0.8333, 0.1674], ["Si", 0.5, 0.3333, 0.1674], ["Si", 0.6667, 0.6667, 0.1674], ["Si", 0.8333, 0.0, 0.1674], ["Si", 0.6667, 0.1667, 0.1674], ["Si", 0.8333, 0.5, 0.1674], ["Si", 0.0, 0.8333, 0.1674], ["Si", 0.0, 0.3333, 0.1674], ["C", 1.0, 0.5, 0.1813], ["C", 0.1667, 0.8333, 0.1813], ["C", 0.0, 0.0, 0.1813], ["C", 0.1667, 0.3333, 0.1813], ["C", 0.3333, 0.6667, 0.1813], ["C", 0.3333, 0.1667, 0.1813], ["C", 0.5, 0.5, 0.1813], ["C", 0.6667, 0.8333, 0.1813], ["C", 0.5, 1.0, 0.1813], ["C", 0.6667, 0.3333, 0.1813], ["C", 0.8333, 0.6667, 0.1813], ["C", 0.8333, 0.1667, 0.1813], ["Si", 1.0, 0.5, 0.2232], ["Si", 0.1667, 0.8333, 0.2232], ["Si", 0.0, 0.0, 0.2232], ["Si", 0.1667, 0.3333, 0.2232], ["Si", 0.3333, 0.6667, 0.2232], ["Si", 0.3333, 0.1667, 0.2232], ["Si", 0.5, 0.5, 0.2232], ["Si", 0.6667, 0.8333, 0.2232], ["Si", 0.5, 1.0, 0.2232], ["Si", 0.6667, 0.3333, 0.2232], ["Si", 0.8333, 0.6667, 0.2232], ["Si", 0.8333, 0.1667, 0.2232], ["C", 0.1667, 0.6667, 0.2372], ["C", 0.3333, 0.0, 0.2372], ["C", 0.1667, 0.1667, 0.2372], ["C", 0.3333, 0.5, 0.2372], ["C", 0.5, 0.8333, 0.2372], ["C", 0.5, 0.3333, 0.2372], ["C", 0.6667, 0.6667, 0.2372], ["C", 0.8333, 0.0, 0.2372], ["C", 0.6667, 0.1667, 0.2372], ["C", 0.8333, 0.5, 0.2372], ["C", 0.0, 0.8333, 0.2372], ["C", 0.0, 0.3333, 0.2372], ["H", 0.1667, 0.6667, 0.2609], ["H", 0.3333, 0.0, 0.2609], ["H", 0.1667, 0.1667, 0.2609], ["H", 0.3333, 0.5, 0.2609], ["H", 0.5, 0.8333, 0.2609], ["H", 0.5, 0.3333, 0.2609], ["H", 0.6667, 0.6667, 0.2609], ["H", 0.8333, 0.0, 0.2609], ["H", 0.6667, 0.1667, 0.2609], ["H", 0.8333, 0.5, 0.2609], ["H", 0.0, 0.8333, 0.2609], ["H", 0.0, 0.3333, 0.2609], ["Mg", 0.5186, 0.9191, 0.9105], ["O", 0.0098, 0.0209, 0.645], ["Mg", 0.1628, 0.1751, 0.9453], ["O", 0.6715, 0.8594, 0.9643], ["Mg", 0.848, 0.8667, 0.6739], ["Al", 0.4826, 0.4484, 0.8853], ["Al", 0.2882, 0.6017, 0.8893], ["O", 0.4925, 0.8661, 0.6979], ["O", 0.0089, 0.6427, 0.7455], ["Al", 0.4857, 0.4594, 0.7566], ["O", 0.0276, 0.3403, 0.6905], ["N", 0.5335, 0.6436, 0.754], ["O", 0.6191, 0.4085, 0.7473], ["O", 0.4762, 0.2861, 0.6918], ["O", 0.1585, 0.7939, 0.8012], ["Mg", 0.9868, 0.8395, 0.9405], ["O", 0.2832, 0.0942, 0.7962], ["Al", 0.8819, 0.7153, 0.837], ["Mg", 0.0114, 0.6854, 0.6675], ["Al", 0.1514, 0.4456, 0.7807], ["O", 0.4, 0.0316, 0.911], ["O", 0.1457, 0.0053, 0.7397], ["O", 0.3435, 0.9864, 0.6876], ["O", 0.1465, 0.1608, 0.9034], ["O", 0.8201, 0.888, 0.9185], ["N", 0.3041, 0.5467, 0.8045], ["O", 0.493, 0.4164, 0.7991], ["O", 0.9981, 0.0072, 0.9637], ["Mg", 0.3467, 0.3413, 0.6716], ["Al", 0.7281, 0.4912, 0.9365], ["N", 0.0184, 0.449, 0.806], ["O", 0.4952, 0.4907, 0.6423], ["O", 0.6779, 0.8114, 0.6428], ["O", 0.279, 0.9635, 0.8519], ["Mg", 0.9946, 0.6177, 0.7891], ["O", 0.6759, 0.3394, 0.9621], ["O", 0.0315, 0.2009, 0.7447], ["O", 0.9684, 0.6278, 0.8539], ["O", 0.4719, 0.9241, 0.7981], ["Mg", 0.6013, 0.0978, 0.7758], ["Al", 0.8699, 0.0762, 0.7638], ["N", 0.4478, 0.0998, 0.7461], ["N", 0.8192, 0.6577, 0.9585], ["O", 0.8105, 0.253, 0.8547], ["N", 0.0034, 0.504, 0.6474], ["Mg", 0.9204, 0.4478, 0.8754], ["O", 0.1534, 0.1837, 0.6935], ["O", 0.4902, 0.9964, 0.964], ["O", 0.906, 0.0552, 0.8672], ["O", 0.4584, 0.2762, 0.8737], ["Mg", 0.4559, 0.7462, 0.78], ["O", 0.8544, 0.1705, 0.6448], ["Mg", 0.8326, 0.3227, 0.6675], ["O", 0.1615, 0.4866, 0.7433], ["Al", 0.5652, 0.2636, 0.7219], ["O", 0.1859, 0.3461, 0.9636], ["O", 0.3136, 0.4398, 0.8993], ["N", 0.171, 0.8333, 0.9597], ["O", 0.6569, 0.1971, 0.6963], ["O", 0.888, 0.136, 0.8013], ["Al", 0.1649, 0.2919, 0.8777], ["O", 0.7104, 0.051, 0.7487], ["Mg", 0.4216, 0.8958, 0.8395], ["Mg", 0.4978, 0.6741, 0.7111], ["O", 0.6546, 0.3054, 0.6439], ["Mg", 0.3448, 0.5179, 0.9424], ["Al", 0.5008, 0.1661, 0.6664], ["Al", 0.175, 0.9414, 0.82], ["O", 0.5038, 0.5327, 0.9643], ["Al", 0.008, 0.1819, 0.6678], ["O", 0.303, 0.6531, 0.9645], ["O", 0.1827, 0.671, 0.6911], ["O", 0.3249, 0.6732, 0.6451], ["Al", 0.0247, 0.0551, 0.722], ["Mg", 0.2636, 0.0757, 0.8863], ["O", 0.6716, 0.6917, 0.6926], ["Mg", 0.1402, 0.7676, 0.877], ["Mg", 0.9849, 0.8033, 0.7351], ["O", 0.7868, 0.4047, 0.9096], ["O", 0.3217, 0.1472, 0.9628], ["O", 0.1575, 0.6344, 0.9094], ["Mg", 0.314, 0.9163, 0.776], ["O", 0.4905, 0.5482, 0.854], ["O", 0.3061, 0.4878, 0.694], ["O", 0.8175, 0.6317, 0.8009], ["Al", 0.4739, 0.559, 0.8154], ["Al", 0.1659, 0.3479, 0.719], ["O", 0.7913, 0.7561, 0.8644], ["O", 0.591, 0.9379, 0.8645], ["Mg", 0.0005, 0.0878, 0.8288], ["Al", 0.1518, 0.657, 0.9479], ["Al", 0.158, 0.6422, 0.7299], ["O", 0.8808, 0.9163, 0.7535], ["O", 0.7036, 0.2693, 0.799], ["Al", 0.3483, 0.836, 0.6666], ["O", 0.8531, 0.1626, 0.9658], ["Al", 0.7636, 0.0902, 0.8747], ["Al", 0.6465, 0.638, 0.657], ["O", 0.6111, 0.5204, 0.913], ["O", 0.1952, 0.2291, 0.8438], ["Mg", 0.5917, 0.2201, 0.8978], ["O", 0.0615, 0.8814, 0.8973], ["Mg", 0.7254, 0.7485, 0.7767], ["N", 0.7247, 0.1042, 0.9138], ["O", 0.0019, 0.9058, 0.8279], ["Al", 0.8538, 0.2775, 0.8157], ["O", 0.4889, 0.9989, 0.644], ["O", 0.1812, 0.838, 0.644], ["O", 0.003, 0.8448, 0.6926], ["Al", 0.1752, 0.5401, 0.833], ["Al", 0.1647, 0.507, 0.6688], ["Mg", 0.1767, 0.0057, 0.6712], ["O", 0.2837, 0.6977, 0.8563], ["Al", 0.9163, 0.9095, 0.8855], ["Al", 0.2985, 0.1434, 0.7565], ["O", 0.3403, 0.1633, 0.644], ["Al", 0.4079, 0.9466, 0.7203], ["Mg", 0.6203, 0.7687, 0.8556], ["O", 0.1169, 0.4308, 0.8677], ["Mg", 0.6555, 0.6991, 0.9379], ["Mg", 0.6801, 0.4279, 0.7891], ["Mg", 0.3776, 0.2533, 0.8286], ["O", 0.6094, 0.7446, 0.8117], ["Mg", 0.8223, 0.2942, 0.9411], ["Al", 0.3426, 0.0006, 0.9484], ["O", 0.8823, 0.0387, 0.6955], ["O", 0.8202, 0.6626, 0.6442], ["O", 0.9994, 0.4976, 0.9631], ["O", 0.4521, 0.7096, 0.9101], ["O", 0.3149, 0.7938, 0.7445], ["O", 0.3139, 0.3135, 0.7468], ["Al", 0.7903, 0.0109, 0.9407], ["O", 0.1663, 0.3352, 0.6442], ["Mg", 0.6997, 0.0346, 0.7054]]}, "definitions": "The barrier for holes is the channel's valence edge less the insulator's, and that for electrons is the insulator's conduction edge less the channel's. By our own rule, the glass's valence edge passes over one filled level for every 20 anions, which in oxides usually puts it 0.2 to 0.7 eV under the highest, and with nitrogen can put it further. Its conduction edge passes over up to as many empty levels that are spread over fewer than ten atoms.", "run_times": ["r²SCAN and HSE06 on the channel's crystal (8 atoms): 8 s on 16 vCPUs (Intel Xeon).", "melt, quench and vibrations of the glass with PET-MAD, 6 runs (127 atoms): 1,495 to 3,050 s each on 4 vCPUs (AMD EPYC, Intel Xeon).", "r²SCAN relaxation of the glass in the DFT code, 6 runs (127 atoms): 108 to 503 s each on 16 vCPUs (Intel Xeon).", "levels of the glass in the DFT code, once with HSE06 and twice with dielectric-dependent PBE0, 6 runs (127 atoms): 316 to 411 s each on 16 vCPUs (Intel Xeon).", "melt and quench of the insulator on the channel with PET-MAD, 10 runs (302 atoms): 860 to 1,791 s each on 16 vCPUs (AMD EPYC, Intel Xeon).", "r²SCAN relaxation of the stack in the DFT code, 10 runs (398 atoms): 168 to 480 s each on 16 vCPUs (Intel Xeon)."]}